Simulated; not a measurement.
{"formula": "BaTeSe", "space_group": "C2", "property": "effective masses", "method": {"name": "r²SCAN+rVV10 without spin–orbit coupling or phonons, as the bare bands' conductivity masses, averaged over each edge's carriers at 300 K", "program": "The DFT code and BoltzTraP2 26.3.1", "known_error": "In our tests against HSE06 with spin–orbit coupling, r²SCAN's mean masses were 8% off for the electrons of 12 semiconductors and 13% off for the holes of nine, which were mostly too light."}, "notes": ["A carrier's mass is the harmonic mean over directions.", "The distance to the next band is the least at one k-point, among the states within 0.1 eV of the edge.", "Spin–orbit coupling on its heavy atoms can change the masses markedly.", "Coordinates of k are in the reciprocal axes of the conventional cell.", "The remaining notes are on the crystal's structure and ground state.", "Without spin–orbit coupling, a narrow gap in r²SCAN+rVV10 of a compound of Sb, Te, Hg or Tl can be too wide as well as too narrow."], "values": {"electron_mass_mₑ": 0.21, "electron_masses_by_direction_mₑ": {"along a": 0.094, "along b": 0.3, "normal to the ab plane": 5.5}, "electron_density_of_states_mass_mₑ": 0.58, "effective_density_of_conduction_states_at_300_K_per_cm3": 1.1e+19, "conduction_bottom_at": "zone-boundary point k = (1, 0, 0)", "distance_to_the_next_conduction_band_eV": 0.2, "hole_mass_mₑ": 1.4, "hole_masses_by_direction_mₑ": {"along a": 0.71, "along b": 1.8, "normal to the ab plane": 7.8}, "hole_density_of_states_mass_mₑ": 4.2, "effective_density_of_valence_states_at_300_K_per_cm3": 2.2e+20, "valence_top_at": "near k = (0.49, 0.44, −0.67)", "distance_to_the_next_valence_band_eV": 0.19}, "structure": {"cell": {"a": 10.221, "b": 5.097, "c": 9.586, "beta": 117.81}, "sites": [["Ba", "2a", 0, 0, 0], ["Ba", "2b", 0, 0.2473, 0.5], ["Te", "4c", 0.1576, 0.4973, 0.279], ["Se", "4c", 0.1509, 0.7379, 0.7793]], "relaxed_in": "r²SCAN+rVV10", "starting_structure": "a calculated one from the Alexandria database"}, "ground_state": {"method": "r²SCAN+rVV10", "program": "dft", "energy_above_hull_meV_per_atom": 101, "magnetic_order": "none"}, "run_times": {"this_property": ["r²SCAN+rVV10 single point with band energies, 2 runs (6 atoms, 108 k-points): 10 s (bands at 1 k-point) and 21 s (bands at 78 k-points) on 4 vCPUs (Intel Xeon).", "r²SCAN+rVV10 single point with band energies, 4 runs (6 atoms, 108 k-points): from 12 s (bands at 265 k-points) to 27 s (bands at 290 k-points) on 16 vCPUs, summing to 67 s.", "BoltzTraP2, band interpolation and Boltzmann transport (6 atoms, 4 bands, 601 irreducible k-points): 7 s on 4 vCPUs (Intel Xeon).", "Together these used 20 vCPU-minutes."]}}